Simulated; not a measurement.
{"material": "amorphous SiO₂/largely crystalline HfO₂ with an oxide layer of 75% Yb and 25% Be", "family": "dipole layers between amorphous silica and largely crystalline hafnia", "design": {"dopant": "Be", "codopant": "Yb", "share": 75}, "added_cations_1e14_per_cm2": {"Be": 1.81, "Yb": 5.44}, "method": "Learned potentials made this structure. NEP89 quenched the two films, and PET-MAD relaxed them, and then, with every mass set to 25 u, melted the middle of the stack at 5000 K, held it at 3200 K for 4.5 ps, cooled it to 1400 K in 9 ps and then to 100 K, and relaxed it. r²SCAN in VASP at 420 eV (PAW, Γ point, dipole correction) then relaxed it for up to 12 steps, towards 0.12 eV/Å. Atoms tagged 0 stayed where the potentials put them, and those tagged 2 moved as one body. A threshold shift is the vacuum step of a blank, which is the same stack with a layer of HfO₂, less this stack's. The learned potential is poor for open 4f shells, so it melted Lu in place of Yb, and only the DFT relaxation tells the two apart. There Yb is trivalent, with its 4f electrons held in the core, so their levels are left out of the gap. Our DFT code has no PAW file of Eu, Gd or Yb with 4f in the core, so VASP calculated these cells. The undoped ones are our DFT code's.", "check_against_measurements": "This method missed its check: for six elements, differences between mean shifts were 0.32 V off, where 0.25 was allowed and predicting no change gives 0.44. That supports a large change's direction, and not its size. The other quantities are unchecked. No measured shift was compared for Be. No measured shift was compared for Yb.", "limits": "There is no silicon channel, gate metal or fixed charge, and the layer was put at the interface by hand. The potentials have no explicit long-range electrostatics. PET-MAD's energies favour large dipoles more than r²SCAN's do, so it probably exaggerates differences between layers. The slab's free faces can set its gap. The melt's height is fixed by an assumed volume for each oxide, which the added thickness mostly repeats.", "note": "This is one small glass. Its step scatters from glass to glass by 0.6 to 1.2 V, depending on the layer, so only the mean of many is a prediction. A state's shares are of its weight inside VASP's PAW spheres, and another division would give other shares.", "zero_of_the_shifts": "The blank only adds HfO₂ to HfO₂, which should shift nothing, yet its vacuum step lies 0.26 ± 0.05 V from that of the stack with no layer, for an unknown cause. So the zero of these shifts is unsure by about that much, and those from the blank were mostly more negative than the measured ones.", "threshold_shift_of_all_cells_V": {"mean": -0.31, "standard_error": 0.082, "cells": 125, "mean_from_the_stack_with_no_layer": -0.051}, "r2SCAN": {"vacuum_step_hafnia_less_silica_eV": 0.079, "slab_gap_eV": 3.792, "highest_filled_state_shares": {"O": 0.95, "Si": 0.0, "Hf": 0.05, "Yb": 0.0, "Be": 0.0}, "lowest_empty_state_shares": {"O": 0.32, "Si": 0.12, "Hf": 0.43, "Yb": 0.12, "Be": 0.01}, "threshold_shift_V": -1.468, "largest_force_left_eV_per_angstrom": 0.213, "dopants": {"Be": {"effective_coordination_number": 2.6, "oxygen_bond_angstrom": 1.533, "share_of_its_oxygens_on_Si": 0.5, "share_of_its_oxygens_on_Hf": 0.5}, "Yb": {"effective_coordination_number": 5.32, "oxygen_bond_angstrom": 2.215, "share_of_its_oxygens_on_Si": 0.25, "share_of_its_oxygens_on_Hf": 0.79}}, "Si_O_Si_bridges": 41, "oxygens_on_one_Si": 14, "O_O_bonds": 0}, "structure_from_the_learned_potentials": {"cell_angstrom": [10.5, 10.5, 29.0], "elements": "O O O Si O O Si Si O O O O O O Si O O Si Si O O O Si O O Si Si Si Si O O O Si Si O O O O O O O O O Si O Si O O O O O O Si Si Si O Si O Si O Si O O Si O Si Si O O O O O O O Hf O O O Hf O O O Hf O O O O Hf Hf Hf O Hf Hf Hf O Hf Hf O Hf O Hf Hf O O O Hf Hf O O O O O Hf O O O Hf O O O Hf Hf O Hf O Hf Hf O O O O O O O O O Hf O O O O O O O O O O Yb Yb O O Yb Be Yb O O Be O O O Yb O Yb", "tags": "0010101110110011100001100000111101010111100011001100110001111111000011002121222112111212221121211121112122122111121222122221211111122211222212121111111111111111111", "positions_angstrom": [[1.993, 1.491, 8.974], [4.124, 2.274, 7.577], [1.17, 9.859, 11.868], [9.264, 4.665, 6.053], [9.051, 9.591, 10.628], [5.684, 2.677, 5.546], [4.68, 9.657, 9.585], [3.899, 3.259, 11.426], [7.67, 1.218, 10.092], [8.797, 4.752, 7.608], [6.446, 8.956, 12.348], [0.733, 5.588, 9.479], [2.145, 7.383, 8.038], [10.11, 0.345, 8.73], [7.619, 5.302, 11.077], [8.752, 9.984, 14.23], [3.502, 3.458, 9.865], [0.971, 0.713, 7.967], [4.201, 2.12, 5.972], [4.209, 0.537, 5.61], [8.827, 8.846, 6.063], [2.965, 2.189, 12.198], [8.616, 0.078, 9.35], [0.707, 1.694, 6.684], [6.186, 9.282, 6.042], [2.077, 8.446, 6.805], [9.853, 7.606, 6.373], [4.667, 9.713, 6.43], [2.516, 10.046, 16.61], [2.304, 7.428, 12.407], [9.241, 5.355, 11.096], [6.994, 4.668, 9.655], [0.854, 7.152, 9.002], [10.267, 4.474, 10.2], [7.365, 2.613, 7.677], [5.461, 2.693, 11.41], [4.688, 10.034, 8.019], [3.231, 9.198, 10.23], [10.027, 7.965, 12.612], [0.707, 8.116, 10.243], [3.718, 9.761, 12.711], [10.065, 7.369, 7.999], [2.804, 2.816, 5.399], [7.881, 3.848, 8.594], [5.246, 0.386, 10.477], [6.383, 1.345, 11.11], [1.689, 9.894, 7.409], [1.978, 3.761, 7.676], [0.723, 3.585, 11.14], [7.287, 6.877, 11.158], [3.549, 8.567, 6.129], [7.71, 10.076, 8.066], [2.655, 9.111, 11.756], [3.622, 6.292, 12.659], [2.926, 2.761, 8.544], [8.186, 3.61, 5.38], [1.425, 3.113, 6.29], [5.685, 8.411, 9.798], [8.481, 0.913, 13.555], [9.706, 1.35, 12.608], [6.026, 7.865, 11.279], [0.829, 6.355, 14.457], [7.034, 1.092, 12.618], [10.358, 8.939, 11.346], [9.304, 6.249, 5.636], [7.235, 2.443, 6.054], [7.643, 9.903, 6.455], [7.726, 0.898, 5.764], [9.26, 3.396, 9.472], [3.614, 4.742, 12.151], [0.268, 4.088, 5.72], [0.856, 7.983, 5.821], [8.254, 4.873, 23.568], [9.302, 8.438, 19.826], [1.71, 3.12, 23.192], [9.516, 4.706, 19.91], [8.251, 1.374, 23.563], [0.238, 10.121, 21.806], [9.624, 8.37, 22.093], [9.569, 1.348, 19.923], [5.311, 2.022, 14.632], [0.236, 3.122, 21.804], [4.886, 0.118, 14.121], [9.859, 3.029, 17.696], [1.499, 4.851, 16.646], [2.961, 10.128, 21.608], [5.796, 0.854, 17.062], [1.71, 10.121, 23.194], [1.71, 6.62, 23.187], [6.961, 6.621, 23.195], [6.891, 1.17, 19.562], [5.476, 2.83, 16.611], [4.376, 8.373, 22.09], [7.675, 6.097, 16.45], [3.004, 8.373, 23.56], [5.339, 0.043, 18.819], [0.002, 4.719, 15.299], [4.444, 8.435, 19.909], [6.957, 3.12, 23.192], [1.743, 8.547, 16.662], [3.397, 3.128, 19.471], [0.967, 2.297, 12.532], [0.561, 1.372, 23.62], [6.677, 6.334, 18.145], [3.004, 4.87, 23.558], [9.624, 1.371, 22.092], [8.335, 10.169, 19.557], [5.813, 8.375, 23.62], [5.486, 3.12, 21.802], [9.326, 10.454, 17.701], [6.878, 9.314, 18.406], [0.721, 3.328, 14.122], [2.477, 8.38, 19.013], [2.963, 6.623, 21.604], [1.17, 6.803, 18.717], [5.489, 6.623, 21.805], [4.372, 1.37, 22.092], [0.563, 4.874, 23.618], [8.141, 1.838, 14.835], [8.212, 10.121, 21.609], [6.959, 10.121, 23.192], [9.622, 4.872, 22.093], [8.254, 8.371, 23.566], [5.14, 6.598, 19.236], [0.563, 8.368, 23.618], [0.34, 4.8, 18.488], [0.347, 1.345, 18.258], [1.086, 9.721, 18.958], [5.665, 4.534, 15.417], [4.192, 1.387, 19.917], [4.4, 4.858, 19.922], [8.211, 6.621, 21.61], [0.239, 6.62, 21.798], [5.812, 4.871, 23.617], [9.63, 5.866, 17.164], [1.474, 3.047, 19.076], [4.375, 4.871, 22.088], [5.81, 1.37, 23.618], [2.957, 3.117, 21.605], [3.003, 1.373, 23.568], [6.229, 9.498, 14.916], [8.208, 3.125, 21.608], [8.431, 8.01, 16.236], [5.49, 10.122, 21.799], [1.542, 0.809, 16.761], [3.87, 3.178, 17.579], [6.567, 6.749, 14.828], [8.138, 3.052, 19.323], [7.627, 10.195, 16.33], [8.519, 4.768, 15.033], [7.056, 4.561, 12.34], [6.985, 3.476, 14.051], [0.767, 7.207, 13.197], [10.083, 8.158, 17.883], [3.397, 10.194, 15.294], [3.544, 9.837, 17.889], [5.347, 5.879, 14.787], [3.762, 6.907, 17.864], [6.945, 3.558, 17.654], [4.742, 7.017, 11.797], [2.54, 6.581, 16.108], [3.876, 6.3, 14.283], [7.735, 8.2, 13.822]]}, "structure_after_r2SCAN": {"cell_angstrom": [10.5, 10.5, 29.0], "elements": "O O O Si O O Si Si O O O O O O Si O O Si Si O O O Si O O Si Si Si Si O O O Si Si O O O O O O O O O Si O Si O O O O O O Si Si Si O Si O Si O Si O O Si O Si Si O O O O O O O Hf O O O Hf O O O Hf O O O O Hf Hf Hf O Hf Hf Hf O Hf Hf O Hf O Hf Hf O O O Hf Hf O O O O O Hf O O O Hf O O O Hf Hf O Hf O Hf Hf O O O O O O O O O Hf O O O O O O O O O O Yb Yb O O Yb Be Yb O O Be O O O Yb O Yb", "tags": "0010101110110011100001100000111101010111100011001100110001111111000011002121222112111212221121211121112122122111121222122221211111122211222212121111111111111111111", "positions_angstrom": [[1.993, 1.491, 8.974], [4.124, 2.274, 7.577], [1.171, 9.859, 11.881], [9.264, 4.665, 6.053], [9.058, 9.62, 10.627], [5.684, 2.677, 5.546], [4.651, 9.684, 9.582], [3.92, 3.285, 11.424], [7.669, 1.243, 10.045], [8.797, 4.752, 7.608], [6.569, 8.911, 12.241], [0.696, 5.607, 9.523], [2.145, 7.383, 8.038], [10.11, 0.345, 8.73], [7.582, 5.348, 11.033], [8.765, 10.063, 14.167], [3.517, 3.453, 9.856], [0.971, 0.713, 7.967], [4.201, 2.12, 5.972], [4.209, 0.537, 5.61], [8.827, 8.846, 6.063], [3.007, 2.199, 12.208], [8.618, 0.086, 9.347], [0.707, 1.694, 6.684], [6.186, 9.282, 6.042], [2.077, 8.446, 6.805], [9.853, 7.606, 6.373], [4.667, 9.713, 6.43], [2.481, 10.247, 16.432], [2.319, 7.423, 12.317], [9.198, 5.238, 11.171], [6.974, 4.606, 9.66], [0.854, 7.152, 9.002], [10.263, 4.449, 10.232], [7.365, 2.613, 7.677], [5.496, 2.732, 11.388], [4.688, 10.034, 8.019], [3.194, 9.232, 10.19], [10.016, 7.947, 12.574], [0.702, 8.157, 10.209], [3.76, 9.706, 12.654], [10.065, 7.369, 7.999], [2.804, 2.816, 5.399], [7.881, 3.848, 8.594], [5.227, 0.423, 10.458], [6.387, 1.373, 11.061], [1.689, 9.894, 7.409], [1.978, 3.761, 7.676], [0.762, 3.567, 11.133], [7.348, 6.914, 10.825], [3.549, 8.567, 6.129], [7.71, 10.076, 8.066], [2.648, 9.095, 11.728], [3.654, 6.332, 12.585], [2.926, 2.761, 8.544], [8.186, 3.61, 5.38], [1.425, 3.113, 6.29], [5.648, 8.439, 9.738], [8.5, 0.978, 13.47], [9.725, 1.402, 12.513], [6.091, 7.853, 11.171], [0.791, 6.306, 14.419], [7.048, 1.103, 12.55], [10.358, 8.952, 11.339], [9.304, 6.249, 5.636], [7.235, 2.443, 6.054], [7.643, 9.903, 6.455], [7.726, 0.898, 5.764], [9.278, 3.392, 9.448], [3.613, 4.771, 12.108], [0.268, 4.088, 5.72], [0.856, 7.983, 5.821], [8.175, 5.103, 23.347], [9.28, 8.689, 19.628], [1.63, 3.351, 22.971], [9.461, 4.869, 19.694], [8.172, 1.604, 23.343], [0.159, 10.352, 21.586], [9.545, 8.601, 21.872], [9.519, 1.632, 19.667], [5.348, 2.131, 14.504], [0.157, 3.353, 21.584], [4.877, 0.252, 13.978], [9.971, 3.32, 17.237], [1.525, 5.008, 16.616], [2.882, 10.358, 21.388], [5.772, 1.015, 16.932], [1.631, 10.352, 22.974], [1.631, 6.85, 22.967], [6.882, 6.851, 22.975], [6.852, 1.399, 19.366], [5.448, 2.958, 16.453], [4.297, 8.603, 21.87], [7.677, 6.188, 16.409], [2.925, 8.604, 23.34], [5.29, 0.23, 18.694], [-0.049, 4.619, 15.388], [4.405, 8.676, 19.712], [6.878, 3.351, 22.972], [1.736, 8.74, 16.466], [3.334, 3.331, 19.281], [1.002, 2.3, 12.545], [0.482, 1.602, 23.4], [6.641, 6.465, 18.063], [2.925, 5.101, 23.338], [9.545, 1.602, 21.872], [8.308, 10.407, 19.358], [5.734, 8.605, 23.4], [5.407, 3.35, 21.582], [9.285, 10.68, 17.509], [6.84, 9.519, 18.285], [0.693, 3.33, 14.104], [2.459, 8.602, 18.821], [2.884, 6.853, 21.384], [1.157, 7.024, 18.556], [5.41, 6.853, 21.585], [4.292, 1.601, 21.872], [0.484, 5.104, 23.397], [8.162, 1.936, 14.726], [8.133, 10.352, 21.389], [6.88, 10.352, 22.972], [9.543, 5.102, 21.872], [8.175, 8.602, 23.345], [5.084, 6.81, 19.08], [0.484, 8.599, 23.398], [0.382, 5.091, 18.383], [0.288, 1.628, 18.0], [1.066, 9.91, 18.735], [5.597, 4.599, 15.23], [4.144, 1.608, 19.725], [4.318, 5.069, 19.719], [8.132, 6.852, 21.389], [0.16, 6.851, 21.578], [5.733, 5.102, 23.397], [9.627, 6.053, 17.078], [1.406, 3.242, 18.908], [4.296, 5.101, 21.868], [5.731, 1.601, 23.398], [2.878, 3.347, 21.385], [2.924, 1.603, 23.348], [6.198, 9.626, 14.763], [8.129, 3.355, 21.388], [8.382, 8.146, 16.148], [5.411, 10.353, 21.579], [1.481, 0.999, 16.572], [3.853, 3.333, 17.414], [6.525, 6.857, 14.844], [8.061, 3.273, 19.151], [7.552, 10.341, 16.208], [8.507, 4.883, 14.963], [6.872, 4.836, 12.338], [6.996, 3.594, 13.952], [0.706, 7.136, 13.173], [10.066, 8.378, 17.694], [3.353, 10.467, 15.121], [3.519, 10.064, 17.704], [5.323, 5.979, 14.718], [3.734, 7.118, 17.693], [6.977, 3.775, 17.395], [4.818, 7.0, 11.729], [2.477, 6.719, 15.955], [3.876, 6.401, 14.206], [7.766, 8.256, 13.831]]}, "run_times": ["melt and quench of 2 cells with the learned potential PET-MAD, 64 runs (163 atoms): 3,358 to 9,322 s each on 4 vCPUs (AMD EPYC).", "r²SCAN relaxation in VASP, 128 runs (163 atoms): 1,114 to 22,033 s each on 16 vCPUs (AMD EPYC, Intel Xeon).", "HSE06 single point in VASP, 4 runs (163 atoms): 1,211 to 2,397 s each on 16 vCPUs (AMD EPYC, Intel Xeon)."]}